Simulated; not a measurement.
{"formula": "YAgIn", "space_group": "P-62m", "property": "orbital make-up of the electronic states", "method": {"name": "r²SCAN, with Löwdin's projections of the states", "program": "our DFT code", "known_error": "In our tests on 61 crystals, our DFT code and VASP agreed within 0.05 eV on a centre and 1 point on a share nine times in ten, but another choice of orbitals often changes a share by 10 to 60% of itself, and typically moves a centre by 0.1 eV, or by 0.3 for an early metal's d and 0.7 for a metal's p."}, "notes": ["Our DFT code projects the states on free atoms' orbitals, made orthogonal by Löwdin's method, and our own script averages over energy, so counts and shares are approximate.", "A shell's centre is the mean energy of the middle 80% of its filled states, over all its element's atoms, and its marks are the means around their 10% and 90% points. Its count includes its share of the bonds, so a formally empty shell has one too.", "Energies are from the Fermi level, and states are counted down to −12 eV, or −17 for Y 4d, In 5s and In 5p. A shell may have gaps between its marks, so its centre is a mean and needn't be a level. Weight in a distant band can pull a mark far out, and the centre too.", "Densities of states are of both spins, and are converged to about 5%, except beside narrow peaks and in dips. Those at the Fermi level are averaged over about 0.1 eV, so beside a steep edge they take in its tail.", "The rest of the states lies in shells that aren't named, such as most elements' outer s, or in no orbital, as between the atoms. Most metals' empty p shells aren't projected on, so their neighbours' counts and shares take in part of that weight.", "The d shell of Y is wide enough to take in part of the neighbours' states, so its weight in the filled states and at the Fermi level can be too high.", "These states are calculated without spin–orbit coupling, which would split In 5p."], "structure": {"cell": {"a": 7.805, "c": 3.95}, "sites": [["Y", "3f", 0.4043, 0, 0], ["Ag", "1a", 0, 0, 0], ["Ag", "2d", "1/3", "2/3", 0.5], ["In", "3g", 0.7378, 0, 0.5]], "relaxed_in": "r²SCAN", "starting_structure": "a calculated one from the Open Quantum Materials Database"}, "values": {"filled_shells": {"Y 4d": {"electrons_per_atom": 2.1, "centre_eV": -2.08, "lower_mark_eV": -6.0, "upper_mark_eV": -0.3}, "Ag 4d": {"electrons_per_atom": 9.7, "centre_eV": -5.45, "lower_mark_eV": -5.9, "upper_mark_eV": -4.9}, "In 5s": {"electrons_per_atom": 1.2, "centre_eV": -5.9, "lower_mark_eV": -7.8, "upper_mark_eV": -2.3}, "In 5p": {"electrons_per_atom": 2.5, "centre_eV": -2.4, "lower_mark_eV": -5.9, "upper_mark_eV": -0.5}}, "states_at_the_fermi_level_per_eV_per_atom": 0.39, "mean_states_per_eV_per_atom_in_ranges_from_the_fermi_level": {"−1.5 to 0 eV": 0.54, "−0.3 to 0 eV": 0.43, "0 to 0.3 eV": 0.34, "0 to 1.5 eV": 0.55}, "shares_at_the_fermi_level_percent": {"Y 4d": 54, "In 5p": 26, "Ag 4d": 3, "In 5s": 2, "the rest": 15}, "states_at_the_fermi_level_per_eV_per_atom_of_its_element": {"Y 4d": 0.63, "Ag 4d": 0.04, "In 5s": 0.023, "In 5p": 0.3}}, "ground_state": {"method": "r²SCAN", "program": "our DFT code", "energy_above_hull_meV_per_atom": 0, "magnetic_order": "none"}, "notes_on_the_results": {"notes": ["Within 1.5 eV of the Fermi level the density of states, per eV and atom and averaged over about 0.1 eV, is highest (0.86) at +1.20 eV. Within 1.5 eV of the Fermi level it is lowest (0.32) at +0.20 eV."]}, "run_times": {"this_property": ["Our DFT code, r²SCAN single point with density of states (9 atoms, 324 k-points, 1,700-point k-mesh for the density of states): 24 s on 16 vCPUs (AMD EPYC)."]}}